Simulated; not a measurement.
{"formula": "CaV2TeO8", "space_group": "C2/m", "property": "refractive index and optical absorption", "method": {"name": "r²SCAN by independent particles, moved to HSE06's gap, without excitons, local fields, phonons or spin–orbit coupling", "program": "dft", "known_error": "In our tests on 54 crystals with direct gaps over 1.2 eV, it missed the refractive index measured below the gap by 3% on average, while Abbe numbers were about a quarter too high, and absorption near the edge was often only half the measured."}, "notes": ["If p, d or f levels of Te form a band edge, spin–orbit coupling mixes them, which can shrink the spread between polarisations.", "The onsets share the error of HSE06's gap. In our tests on 25 oxides of early transition metals to which it gave 2 to 4 eV, HSE06 missed the measured gap, mostly an edge of absorption, by 0.4 eV on average, and was usually too wide.", "Coordinates of k are in the reciprocal axes of the conventional cell.", "The remaining notes are on the crystal's structure and ground state.", "The gap in r²SCAN is typically 20 to 30% too narrow, by our tests."], "caution": "Some of these results are doubtful; see the notes after them.", "structure": {"cell": {"a": 8.64, "b": 5.789, "c": 7.102, "beta": 89.97}, "sites": [["Ca", "2a", 0, 0, 0], ["V", "4i", 0.3637, 0, 0.2629], ["Te", "2c", 0, 0, 0.5], ["O", "4i", 0.2424, 0, 0.4524], ["O", "4i", 0.265, 0, 0.0665], ["O", "8j", 0.024, 0.2449, 0.7286]], "relaxed_in": "r²SCAN", "starting_structure": "a calculated one from the Alexandria database"}, "values": {"refractive_index_at_long_wavelengths": 2.21, "electronic_permittivity": 4.89, "refractive_index_at_589_nm": 2.37, "refractive_index_at_589_nm_by_polarisation": {"at 27° from a": 2.32, "at 27° from c": 2.36, "along b": 2.44}, "birefringence_at_long_wavelengths": 0.059, "birefringence_at_589_nm": 0.126, "abbe_number": 7.8, "onset_of_direct_absorption_at_1_per_μm_eV": 2.94, "onset_above_band_gap_eV": 0.3, "onset_of_direct_absorption_at_10_per_μm_eV": 3.08, "direct_absorption_at_589_nm_per_μm": 0, "efficiency_of_an_ideal_solar_cell_0.5_μm_thick_by_direct_absorption_percent": 4.6}, "ground_state": {"method": "r²SCAN", "program": "dft", "energy_above_hull_meV_per_atom": 58, "magnetic_order": "none"}, "notes_on_the_results": {"notes": ["Every transition is moved up by 0.79 eV, which makes the least direct gap 2.94 eV, as in HSE06. The band gap in HSE06 is 2.64 eV, and without phonons nothing is absorbed between the two.", "The transition across r²SCAN's least direct gap, at the zone-boundary point k = (1, 0, 0.5), is allowed: its Kane energy 2|p|²/m is 1.18 eV, as a mean over polarisations.", "Some polarisation reaches 1 per μm at 2.94 eV, and at 3.16 eV all of them do, a spread of 0.22 eV. The first polarisation lies along b and the last at 15° from c, 90° apart.", "Up to 10 eV, the mean ε₂, smoothed by 0.1 eV, has 5 peaks, of which the lowest in energy and the most prominent are 5.7 at 3.4 eV, 4.4 at 5.0 eV, 4.8 at 5.6 eV and 6.6 at 7.7 eV.", "Sunlight (AM1.5G) offers 4.6 mA/cm² above the band gap of 2.64 eV, of which a film 500 nm thick on a mirror, with no reflection at its front, absorbs 2.2 by direct transitions. With only the radiative loss of a perfect absorber with that gap, a film's efficiency would be 4.6%.", "Spin–orbit coupling, which is left out, narrows the least direct gap by 0.06 eV, and may move the onsets by as much."]}, "run_times": {"this_property": ["HSE06 single point with band energies (12 atoms, 64 k-points, bands at 6 k-points): 18 s on 16 vCPUs (AMD EPYC).", "r²SCAN single point with independent-particle optics (12 atoms, 96 k-points, 48-point k-mesh for the optics, 103 bands, k·p interpolation between the k-points): 46 s on 4 vCPUs (AMD EPYC).", "r²SCAN single point with independent-particle optics (12 atoms, 96 k-points, 1 k-point for the optics, 33 empty bands): 16 s on 4 vCPUs (AMD EPYC).", "Together these used 8.9 vCPU-minutes."]}}